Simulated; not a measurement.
{"formula": "Ba3SrNb2O9", "space_group": "P-3m1", "property": "point defect", "of": {"defect": "O vacancy", "site": ["O", "6i", 0.1771, 0.8229, 0.7023]}, "method": {"name": "r²SCAN supercell at one k-point, searched from several starting structures in PBEsol, corrected for its size, and set against HSE06's band edges", "program": "VASP 6.6.1, with our DFT code for the band edges and the permittivity, and pydefect 0.10.1 for the correction", "known_error": "Seven anion vacancies' levels were 0.6 eV from measured ones on average; formation energies were 0.5 eV off for Schottky and Frenkel pairs, nearly all in halides, and a like calculation of neutral oxygen vacancies was 0.8 eV off."}, "notes": ["Charges from +2 to 0 were calculated, in a supercell of 60 atoms whose images lie 9.7 Å apart. There, at one mean-value k-point, away from Γ, VASP relaxed six defect structures with PBEsol, and then, with r²SCAN, the best at each charge that the defect held. A relaxation stops, often at its first step in the second functional, once it is predicted to gain under 4 meV more in the first or 8 meV in the second, and that gain is counted. One that runs out of steps may have up to 50 meV left. The size correction (after Kumagai and Oba) uses a static permittivity taken as 21 to over 200 by axis. In our DFT code's perturbation theory with r²SCAN a polar vibration is imaginary, at 64i cm⁻¹, so the crystal has no static permittivity of its own, and that vibration is taken as real and very soft. Of two sites it is on the one that is lowest at a charge of +2, by 0.24 eV in PBEsol. Its other charges were started only there, and on another site its levels may differ.", "Only the nearest neighbours are listed, so longer bonds may be left out.", "The remaining notes are on the crystal's structure and ground state.", "A real form can lie above another if it is made at high pressure or temperature. DFT can also misrank two forms, as r²SCAN puts rutile above anatase, and hcp Co above bcc.", "In a wide-gap oxide of Ti, V, Nb, Ta, Mo or W, the gap in r²SCAN is typically 0 to 15% below the measured edge of absorption, by our tests."], "caution": "Some of these results are doubtful; see the notes after them.", "values": {"stable_charges": null, "transition_levels": null, "formation_energy_with_fermi_level_at_valence_band_top_eV": null, "formation_energy_with_fermi_level_in_mid_gap_eV": null}, "structure": {"cell": {"a": 5.958, "c": 7.643}, "sites": [["Ba", "1a", 0, 0, 0], ["Ba", "2d", "1/3", "2/3", 0.2972], ["Sr", "1b", 0, 0, 0.5], ["Nb", "2d", "1/3", "2/3", 0.8322], ["O", "3e", 0.5, 0, 0], ["O", "6i", 0.1771, 0.8229, 0.7023]], "relaxed_in": "r²SCAN", "starting_structure": "a calculated one from the Materials Project"}, "ground_state": {"method": "r²SCAN", "program": "our DFT code", "energy_above_hull_meV_per_atom": 8, "magnetic_order": "none"}, "notes_on_the_results": {"notes": ["By its imaginary polar vibration the perfect crystal would distort at 0 K, and these numbers are for the undistorted form.", "The band edges are HSE06's, by our DFT code, 4.4 eV apart. Aligned by the mean electrostatic potential, HSE06's valence-band top lies 0.72 eV below r²SCAN's, and its conduction-band bottom 0.32 eV above r²SCAN's, whose gap is 3.40 eV with the supercell's settings. Unless it is said below, a deep level stays put while those edges move, so its depth changes by that edge's shift.", "The defect's levels aren't settled, since the perfect crystal itself gains by the distortion that the defect sets off.", "What follows is what came out all the same, and none of it is settled. Started from the distortion around one of the defect's states, the perfect supercell falls by 0.36 eV in PBEsol, and each state's energy may hold a gain of that kind. As the Fermi level rises through the gap, the defect's charge goes from +2 to +1, then 0. (+2/+1) lies 4.01 eV above the valence-band top and 0.43 eV below the conduction-band bottom. (+1/0) lies 4.08 eV above the valence-band top and 0.36 eV below the conduction-band bottom.", "At a charge of +2, one O atom nearby moves 1.0 Å, to lie between two empty sites, and then has 1 Nb at 1.96 Å, 1 Sr at 2.47 Å and 2 Ba at 2.60 to 2.85 Å, while 2 other O atoms move 0.5 to 0.8 Å. At a charge of +1, with one unpaired electron and 60% of the atoms' spin on one Nb, its nearest Nb (at first 1.89 Å away) moves about 0.05 Å inwards. At a charge of 0, its nearest Nb (at first 1.89 Å away) moves about 0.1 Å inwards.", "Formation energy, not settled: −2.81 eV with the Fermi level in mid-gap (−7.25 eV at the valence-band top and 0.84 eV at the conduction-band bottom), under the conditions of growth that favour the defect most, with a chemical potential, counted from the element at 0 K, of −4.91 eV for O, in equilibrium with solid SrO from the Materials Project and solid Ba₃Nb₂O₇ from OQMD. Under the conditions that favour it least, it costs 3.81 eV more. Where the energy is below zero, the defect would form until it had moved the Fermi level.", "At a charge of +1 the defect can capture a hole from the valence-band top, which frees 4.01 eV. Its luminescence isn't settled, since its levels aren't, so these numbers are only for information. The atoms then move, by 5.1 amu^½ Å in mass-weighted distance, and give 1.38 eV to phonons, so the emission peaks at 2.63 eV. Of that relaxation, 0.47 eV is the correction for the cell's size, mostly for the ions' polarisation beyond it. The motion and its forces are only those within the cell. By the forces that set off that motion, the phonons' mean energy is 53 meV, and so the Huang–Rhys factor is 26. That makes the band 0.64 eV wide at half its height in the cold, and 0.73 eV at 300 K. The two states' parabolas cross 1.2 eV up, which is the classical barrier to capture without light. Any error in HSE06's gap passes into these energies.", "No run was made at a negative charge, since the search stops where PBEsol shows no level of the defect's own for more electrons, so such a state isn't ruled out.", "The remaining notes are on the crystal's structure and ground state.", "The crystal lies 8 meV per atom above another structure of this formula, a measured one (COD 2020161) in space group P6_3/m."]}, "run_times": {"this_property": ["Our DFT code, r²SCAN single point (15 atoms, 36 k-points): 6 s on 4 vCPUs (AMD EPYC).", "Our DFT code, HSE06 single point with band energies (15 atoms, 36 k-points, bands at 1 k-point): 30 s on 16 vCPUs (AMD EPYC).", "Our DFT code, r²SCAN single point with band energies (15 atoms, 100 k-points, bands at 4 k-points): 13 s on 4 vCPUs (AMD EPYC).", "Our DFT code, r²SCAN DFPT Γ-point phonons, permittivity and Born charges with their ground state (15 atoms, 36 k-points, further k-points of its own for the field's response): 26 s on 16 vCPUs (AMD EPYC).", "pydefect, finite-size charge corrections, 12 runs: 2 to 10 s each on 4 vCPUs (AMD EPYC), summing to 48 s.", "Its runs, timed or not, include those on the perfect crystal, and any on an element, but not those behind its hull of competing phases."]}}